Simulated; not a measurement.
{"formula": "Ca7NbSi4O17F", "space_group": "Pc", "property": "Raman spectrum", "method": {"name": "harmonic modes at Γ, from force constants, Born charges and Raman tensors by perturbation theory in r²SCAN, with Placzek's formula for a powder's areas at 532 nm and 300 K, off resonance", "program": "The DFT code, with our own scripts for the modes, their symmetries and their areas", "known_error": "In our tests on 40 insulators, half of 110 measured Raman lines were met within 1.4%, and nine in ten within 7%; the line of largest area was the one that is measured strongest in 8 of 10 crystals (whose spectra we took from memory), and no efficiency was set against a measured one."}, "notes": ["Strongest means of largest area. Widths aren't calculated, and a narrow line may stand taller.", "Only a few kinds of bond are examined in naming a mode's motion, so it may also stretch others.", "Stability away from Γ wasn't calculated.", "The remaining notes are on the crystal's structure and ground state.", "In a wide-gap oxide of Ti, V, Nb, Ta, Mo or W, the gap in r²SCAN is typically 0 to 15% below the measured edge of absorption, by our tests."], "structure": {"cell": {"a": 7.382, "b": 10.436, "c": 10.824, "beta": 109.7}, "sites": [["Ca", "2a", 0, 0.1197, 0], ["Ca", "2a", 0.1358, 0.3345, 0.7345], ["Ca", "2a", 0.2054, 0.1479, 0.3773], ["Ca", "2a", 0.3299, 0.3643, 0.152], ["Ca", "2a", 0.5132, 0.1294, 0.9783], ["Ca", "2a", 0.647, 0.3466, 0.7478], ["Ca", "2a", 0.7135, 0.1677, 0.3908], ["Nb", "2a", 0.8258, 0.3603, 0.1271], ["Si", "2a", 0.0321, 0.4321, 0.4495], ["Si", "2a", 0.3347, 0.0535, 0.6924], ["Si", "2a", 0.4492, 0.4458, 0.4323], ["Si", "2a", 0.8959, 0.0581, 0.7018], ["O", "2a", 0.0158, 0.2805, 0.4687], ["O", "2a", 0.0565, 0.2629, 0.1862], ["O", "2a", 0.1131, 0.0306, 0.6942], ["O", "2a", 0.2602, 0.4733, 0.4776], ["O", "2a", 0.3155, 0.002, 0.5481], ["O", "2a", 0.3912, 0.2021, 0.727], ["O", "2a", 0.4181, 0.4694, 0.8011], ["O", "2a", 0.4561, 0.0348, 0.3138], ["O", "2a", 0.4541, 0.2974, 0.3941], ["O", "2a", 0.6244, 0.4877, 0.5627], ["O", "2a", 0.6418, 0.271, 0.1788], ["O", "2a", 0.7518, 0.2797, 0.9635], ["O", "2a", 0.7622, 0.0058, 0.5608], ["O", "2a", 0.8745, 0.2091, 0.7253], ["O", "2a", 0.9067, 0.4871, 0.3052], ["O", "2a", 0.9031, 0.0236, 0.3302], ["O", "2a", 1.0053, 0.4953, 0.0756], ["F", "2a", 0.233, 0.2528, 0.9564]], "relaxed_in": "r²SCAN", "starting_structure": "a measured one from the Crystallography Open Database"}, "values": {"lines_allowed_by_symmetry": 177, "strongest_line_cm-1": 761, "strongest_line_percent_of_area": 20, "strongest_line_efficiency_1e-9_per_cm_per_sr": 48, "total_efficiency_1e-9_per_cm_per_sr": 240, "lines": [{"frequency_cm-1": 67, "symmetry": "A′", "area_percent_of_strongest": 8, "kinetic_energy_and_motion": "O 62%, Ca 22%"}, {"frequency_cm-1": 69, "symmetry": "A″", "area_percent_of_strongest": 15, "kinetic_energy_and_motion": "O 49%, Ca 35%"}, {"frequency_cm-1": 79, "symmetry": "A′", "area_percent_of_strongest": 3, "kinetic_energy_and_motion": "Ca 62%, O 31%"}, {"frequency_cm-1": 83, "symmetry": "A″", "area_percent_of_strongest": 1, "kinetic_energy_and_motion": "O 50%, Ca 42%"}, {"frequency_cm-1": 96, "symmetry": "A″", "area_percent_of_strongest": 2, "kinetic_energy_and_motion": "Ca 54%, O 34%"}, {"frequency_cm-1": 97, "symmetry": "A′", "area_percent_of_strongest": 5, "kinetic_energy_and_motion": "O 47%, Ca 33%"}, {"frequency_cm-1": 102, "symmetry": "A′", "area_percent_of_strongest": 2, "kinetic_energy_and_motion": "O 53%, Ca 36%"}, {"frequency_cm-1": 109, "symmetry": "A″", "area_percent_of_strongest": "<1", "kinetic_energy_and_motion": "O 37%, Ca 26%, Nb 24%"}, {"frequency_cm-1": 110, "symmetry": "A′", "area_percent_of_strongest": 5, "kinetic_energy_and_motion": "Ca 43%, O 34%, Si 19%"}, {"frequency_cm-1": 112, "symmetry": "A″", "area_percent_of_strongest": "<1", "kinetic_energy_and_motion": "Ca 48%, O 43%"}, {"frequency_cm-1": 117, "symmetry": "A′", "area_percent_of_strongest": "<1", "kinetic_energy_and_motion": "O 50%, Ca 30%"}, {"frequency_cm-1": 123, "symmetry": "A′", "area_percent_of_strongest": 1, "kinetic_energy_and_motion": "O 55%, Ca 23%"}, {"frequency_cm-1": 124, "symmetry": "A″", "area_percent_of_strongest": 3, "kinetic_energy_and_motion": "Ca 39%, O 33%, Nb 24%"}, {"frequency_cm-1": 128, "symmetry": "A″", "area_percent_of_strongest": "<1", "kinetic_energy_and_motion": "Ca 45%, O 43%"}, {"frequency_cm-1": 133, "symmetry": "A″", "area_percent_of_strongest": 2, "kinetic_energy_and_motion": "O 39%, Ca 39%, Nb 16%"}, {"frequency_cm-1": 133, "symmetry": "A′", "area_percent_of_strongest": 3, "kinetic_energy_and_motion": "O 38%, Ca 35%, Nb 17%"}, {"frequency_cm-1": 135, "symmetry": "A″", "area_percent_of_strongest": 2, "kinetic_energy_and_motion": "Ca 50%, O 43%"}, {"frequency_cm-1": 136, "symmetry": "A′", "area_percent_of_strongest": 5, "kinetic_energy_and_motion": "Ca 46%, O 34%"}, {"frequency_cm-1": 142, "symmetry": "A″", "area_percent_of_strongest": "<1", "kinetic_energy_and_motion": "O 40%, Ca 35%"}, {"frequency_cm-1": 143, "symmetry": "A′", "area_percent_of_strongest": 2, "kinetic_energy_and_motion": "O 45%, Ca 40%"}, {"frequency_cm-1": 143, "symmetry": "A″", "area_percent_of_strongest": "<1", "kinetic_energy_and_motion": "O 43%, Ca 41%"}, {"frequency_cm-1": 151, "symmetry": "A′", "area_percent_of_strongest": 4, "kinetic_energy_and_motion": "Ca 64%, O 29%"}, {"frequency_cm-1": 152, "symmetry": "A′", "area_percent_of_strongest": 5, "kinetic_energy_and_motion": "Ca 47%, O 30%"}, {"frequency_cm-1": 153, "symmetry": "A″", "area_percent_of_strongest": "<1", "kinetic_energy_and_motion": "O 47%, Ca 35%"}, {"frequency_cm-1": 159, "symmetry": "A′", "area_percent_of_strongest": 2, "kinetic_energy_and_motion": "O 49%, Ca 28%"}, {"frequency_cm-1": 164, "symmetry": "A′", "area_percent_of_strongest": 1, "kinetic_energy_and_motion": "Ca 48%, O 36%"}, {"frequency_cm-1": 164, "symmetry": "A″", "area_percent_of_strongest": "<1", "kinetic_energy_and_motion": "O 52%, Ca 36%"}, {"frequency_cm-1": 166, "symmetry": "A′", "area_percent_of_strongest": 2, "kinetic_energy_and_motion": "Ca 63%, O 26%"}, {"frequency_cm-1": 168, "symmetry": "A″", "area_percent_of_strongest": 2, "kinetic_energy_and_motion": "Ca 62%, O 30%"}, {"frequency_cm-1": 169, "symmetry": "A″", "area_percent_of_strongest": "<1", "kinetic_energy_and_motion": "Ca 52%, O 36%"}, {"frequency_cm-1": 170, "symmetry": "A′", "area_percent_of_strongest": 1, "kinetic_energy_and_motion": "Ca 47%, O 38%"}, {"frequency_cm-1": 174, "symmetry": "A′", "area_percent_of_strongest": 1, "kinetic_energy_and_motion": "Ca 60%, O 27%"}, {"frequency_cm-1": 176, "symmetry": "A″", "area_percent_of_strongest": "<1", "kinetic_energy_and_motion": "Ca 55%, O 29%"}, {"frequency_cm-1": 178, "symmetry": "A″", "area_percent_of_strongest": "<1", "kinetic_energy_and_motion": "Ca 55%, O 34%"}, {"frequency_cm-1": 180, "symmetry": "A′", "area_percent_of_strongest": 1, "kinetic_energy_and_motion": "O 51%, Ca 37%"}, {"frequency_cm-1": 182, "symmetry": "A″", "area_percent_of_strongest": 1, "kinetic_energy_and_motion": "Ca 49%, O 33%"}, {"frequency_cm-1": 185, "symmetry": "A″", "area_percent_of_strongest": 3, "kinetic_energy_and_motion": "O 47%, Ca 37%"}, {"frequency_cm-1": 186, "symmetry": "A′", "area_percent_of_strongest": "<1", "kinetic_energy_and_motion": "Ca 68%, O 26%"}, {"frequency_cm-1": 186, "symmetry": "A′", "area_percent_of_strongest": "<1", "kinetic_energy_and_motion": "Ca 55%, O 37%"}, {"frequency_cm-1": 189, "symmetry": "A″", "area_percent_of_strongest": "<1", "kinetic_energy_and_motion": "O 50%, Ca 40%"}, {"frequency_cm-1": 192, "symmetry": "A′", "area_percent_of_strongest": 2, "kinetic_energy_and_motion": "Ca 47%, O 42%"}, {"frequency_cm-1": 192, "symmetry": "A″", "area_percent_of_strongest": "<1", "kinetic_energy_and_motion": "Ca 59%, O 24%"}, {"frequency_cm-1": 201, "symmetry": "A″", "area_percent_of_strongest": 1, "kinetic_energy_and_motion": "Ca 43%, O 41%"}, {"frequency_cm-1": 201, "symmetry": "A′", "area_percent_of_strongest": 1, "kinetic_energy_and_motion": "Ca 59%, O 27%"}, {"frequency_cm-1": 202, "symmetry": "A′", "area_percent_of_strongest": 2, "kinetic_energy_and_motion": "Ca 54%, O 38%"}, {"frequency_cm-1": 205, "symmetry": "A″", "area_percent_of_strongest": 2, "kinetic_energy_and_motion": "Ca 55%, O 30%"}, {"frequency_cm-1": 209, "symmetry": "A″", "area_percent_of_strongest": 2, "kinetic_energy_and_motion": "Ca 48%, O 41%"}, {"frequency_cm-1": 213, "symmetry": "A′", "area_percent_of_strongest": 2, "kinetic_energy_and_motion": "O 49%, Ca 33%"}, {"frequency_cm-1": 216, "symmetry": "A″", "area_percent_of_strongest": 2, "kinetic_energy_and_motion": "Ca 46%, O 35%"}, {"frequency_cm-1": 219, "symmetry": "A″", "area_percent_of_strongest": "<1", "kinetic_energy_and_motion": "Ca 54%, O 37%"}, {"frequency_cm-1": 222, "symmetry": "A′", "area_percent_of_strongest": 3, "kinetic_energy_and_motion": "O 45%, Ca 40%"}, {"frequency_cm-1": 224, "symmetry": "A′", "area_percent_of_strongest": 4, "kinetic_energy_and_motion": "Ca 53%, O 35%"}, {"frequency_cm-1": 224, "symmetry": "A″", "area_percent_of_strongest": 3, "kinetic_energy_and_motion": "O 50%, Ca 25%"}, {"frequency_cm-1": 225, "symmetry": "A″", "area_percent_of_strongest": "<1", "kinetic_energy_and_motion": "Ca 51%, O 36%"}, {"frequency_cm-1": 230, "symmetry": "A″", "area_percent_of_strongest": 1, "kinetic_energy_and_motion": "Ca 45%, O 32%"}, {"frequency_cm-1": 230, "symmetry": "A′", "area_percent_of_strongest": 2, "kinetic_energy_and_motion": "Ca 45%, O 41%"}, {"frequency_cm-1": 236, "symmetry": "A′", "area_percent_of_strongest": 1, "kinetic_energy_and_motion": "O 44%, Ca 34%"}, {"frequency_cm-1": 239, "symmetry": "A′", "area_percent_of_strongest": 1, "kinetic_energy_and_motion": "O 41%, Ca 37%"}, {"frequency_cm-1": 239, "symmetry": "A″", "area_percent_of_strongest": 1, "kinetic_energy_and_motion": "Ca 38%, O 33%, F 22%"}, {"frequency_cm-1": 245, "symmetry": "A′", "area_percent_of_strongest": 2, "kinetic_energy_and_motion": "Ca 36%, F 28%, O 28%"}, {"frequency_cm-1": 247, "symmetry": "A″", "area_percent_of_strongest": 2, "kinetic_energy_and_motion": "Ca 39%, O 33%, F 19%"}, {"frequency_cm-1": 248, "symmetry": "A′", "area_percent_of_strongest": 4, "kinetic_energy_and_motion": "O 42%, Ca 33%"}, {"frequency_cm-1": 252, "symmetry": "A′", "area_percent_of_strongest": 2, "kinetic_energy_and_motion": "Ca 51%, O 34%"}, {"frequency_cm-1": 253, "symmetry": "A″", "area_percent_of_strongest": "<1", "kinetic_energy_and_motion": "Ca 49%, O 26%, F 15%"}, {"frequency_cm-1": 255, "symmetry": "A′", "area_percent_of_strongest": 1, "kinetic_energy_and_motion": "Ca 40%, O 35%, F 19%"}, {"frequency_cm-1": 256, "symmetry": "A″", "area_percent_of_strongest": 1, "kinetic_energy_and_motion": "F 34%, Ca 34%, O 29%"}, {"frequency_cm-1": 260, "symmetry": "A′", "area_percent_of_strongest": 2, "kinetic_energy_and_motion": "O 54%, Ca 28%"}, {"frequency_cm-1": 264, "symmetry": "A′", "area_percent_of_strongest": 2, "kinetic_energy_and_motion": "O 55%, Ca 29%"}, {"frequency_cm-1": 264, "symmetry": "A″", "area_percent_of_strongest": 1, "kinetic_energy_and_motion": "O 41%, Ca 39%"}, {"frequency_cm-1": 269, "symmetry": "A″", "area_percent_of_strongest": 5, "kinetic_energy_and_motion": "Ca 48%, O 40%"}, {"frequency_cm-1": 270, "symmetry": "A″", "area_percent_of_strongest": 2, "kinetic_energy_and_motion": "O 53%, Ca 24%, F 18%"}, {"frequency_cm-1": 271, "symmetry": "A′", "area_percent_of_strongest": 3, "kinetic_energy_and_motion": "O 48%, Ca 27%, F 19%"}, {"frequency_cm-1": 273, "symmetry": "A′", "area_percent_of_strongest": 2, "kinetic_energy_and_motion": "O 42%, Ca 27%, F 16%"}, {"frequency_cm-1": 275, "symmetry": "A″", "area_percent_of_strongest": 1, "kinetic_energy_and_motion": "Ca 48%, O 45%"}, {"frequency_cm-1": 275, "symmetry": "A′", "area_percent_of_strongest": 3, "kinetic_energy_and_motion": "O 52%, Ca 37%"}, {"frequency_cm-1": 278, "symmetry": "A″", "area_percent_of_strongest": "<1", "kinetic_energy_and_motion": "O 45%, Ca 28%, F 19%"}, {"frequency_cm-1": 283, "symmetry": "A′", "area_percent_of_strongest": 3, "kinetic_energy_and_motion": "F 34%, Ca 32%, O 29%"}, {"frequency_cm-1": 287, "symmetry": "A″", "area_percent_of_strongest": 1, "kinetic_energy_and_motion": "O 45%, Ca 33%"}, {"frequency_cm-1": 288, "symmetry": "A′", "area_percent_of_strongest": 3, "kinetic_energy_and_motion": "O 50%, Ca 47%"}, {"frequency_cm-1": 291, "symmetry": "A″", "area_percent_of_strongest": 2, "kinetic_energy_and_motion": "Ca 45%, O 44%"}, {"frequency_cm-1": 295, "symmetry": "A′", "area_percent_of_strongest": 2, "kinetic_energy_and_motion": "O 48%, Ca 26%, F 19%"}, {"frequency_cm-1": 295, "symmetry": "A″", "area_percent_of_strongest": 1, "kinetic_energy_and_motion": "O 55%, Ca 35%"}, {"frequency_cm-1": 298, "symmetry": "A″", "area_percent_of_strongest": 3, "kinetic_energy_and_motion": "O 42%, Ca 39%"}, {"frequency_cm-1": 300, "symmetry": "A″", "area_percent_of_strongest": 3, "kinetic_energy_and_motion": "O 52%, Ca 29%"}, {"frequency_cm-1": 302, "symmetry": "A′", "area_percent_of_strongest": 3, "kinetic_energy_and_motion": "Ca 47%, O 40%"}, {"frequency_cm-1": 309, "symmetry": "A″", "area_percent_of_strongest": 2, "kinetic_energy_and_motion": "O 60%, Ca 30%"}, {"frequency_cm-1": 311, "symmetry": "A′", "area_percent_of_strongest": 2, "kinetic_energy_and_motion": "O 61%, Ca 32%"}, {"frequency_cm-1": 318, "symmetry": "A′", "area_percent_of_strongest": 1, "kinetic_energy_and_motion": "O 64%, Ca 27%"}, {"frequency_cm-1": 318, "symmetry": "A″", "area_percent_of_strongest": 1, "kinetic_energy_and_motion": "O 67%"}, {"frequency_cm-1": 318, "symmetry": "A′", "area_percent_of_strongest": 2, "kinetic_energy_and_motion": "O 57%, Ca 38%"}, {"frequency_cm-1": 320, "symmetry": "A″", "area_percent_of_strongest": 2, "kinetic_energy_and_motion": "O 64%, Ca 22%"}, {"frequency_cm-1": 325, "symmetry": "A″", "area_percent_of_strongest": "<1", "kinetic_energy_and_motion": "O 50%, Ca 34%"}, {"frequency_cm-1": 330, "symmetry": "A′", "area_percent_of_strongest": 8, "kinetic_energy_and_motion": "O 53%, Ca 39%"}, {"frequency_cm-1": 337, "symmetry": "A″", "area_percent_of_strongest": 5, "kinetic_energy_and_motion": "O 75%, Ca 15%; bends Si₂O₇ groups"}, {"frequency_cm-1": 339, "symmetry": "A′", "area_percent_of_strongest": 1, "kinetic_energy_and_motion": "O 73%, Ca 18%; bends Si₂O₇ groups"}, {"frequency_cm-1": 341, "symmetry": "A″", "area_percent_of_strongest": 1, "kinetic_energy_and_motion": "O 80%; bends Si₂O₇ groups"}, {"frequency_cm-1": 343, "symmetry": "A′", "area_percent_of_strongest": 3, "kinetic_energy_and_motion": "O 87%; bends Si₂O₇ groups"}, {"frequency_cm-1": 355, "symmetry": "A′", "area_percent_of_strongest": 1, "kinetic_energy_and_motion": "O 63%, Ca 27%; bends Si₂O₇ groups"}, {"frequency_cm-1": 356, "symmetry": "A″", "area_percent_of_strongest": 6, "kinetic_energy_and_motion": "O 75%; bends Si₂O₇ groups"}, {"frequency_cm-1": 363, "symmetry": "A″", "area_percent_of_strongest": 2, "kinetic_energy_and_motion": "O 75%"}, {"frequency_cm-1": 368, "symmetry": "A′", "area_percent_of_strongest": 1, "kinetic_energy_and_motion": "O 78%; bends Si₂O₇ groups"}, {"frequency_cm-1": 374, "symmetry": "A′", "area_percent_of_strongest": 1, "kinetic_energy_and_motion": "O 80%; bends Si₂O₇ groups"}, {"frequency_cm-1": 375, "symmetry": "A″", "area_percent_of_strongest": 5, "kinetic_energy_and_motion": "O 79%; bends Si₂O₇ groups"}, {"frequency_cm-1": 381, "symmetry": "A″", "area_percent_of_strongest": 2, "kinetic_energy_and_motion": "O 76%, Si 18%; bends Si₂O₇ groups"}, {"frequency_cm-1": 383, "symmetry": "A′", "area_percent_of_strongest": 4, "kinetic_energy_and_motion": "O 76%; bends Si₂O₇ groups"}, {"frequency_cm-1": 394, "symmetry": "A′", "area_percent_of_strongest": 2, "kinetic_energy_and_motion": "O 84%; bends Si₂O₇ groups"}, {"frequency_cm-1": 395, "symmetry": "A″", "area_percent_of_strongest": "<1", "kinetic_energy_and_motion": "O 79%"}, {"frequency_cm-1": 398, "symmetry": "A″", "area_percent_of_strongest": 2, "kinetic_energy_and_motion": "O 93%; bends Si₂O₇ groups"}, {"frequency_cm-1": 401, "symmetry": "A″", "area_percent_of_strongest": 2, "kinetic_energy_and_motion": "O 86%; bends Si₂O₇ groups"}, {"frequency_cm-1": 408, "symmetry": "A′", "area_percent_of_strongest": 4, "kinetic_energy_and_motion": "O 86%"}, {"frequency_cm-1": 411, "symmetry": "A′", "area_percent_of_strongest": 5, "kinetic_energy_and_motion": "O 88%; bends Si₂O₇ groups"}, {"frequency_cm-1": 412, "symmetry": "A″", "area_percent_of_strongest": 5, "kinetic_energy_and_motion": "O 86%; bends Si₂O₇ groups"}, {"frequency_cm-1": 414, "symmetry": "A′", "area_percent_of_strongest": 3, "kinetic_energy_and_motion": "O 82%; bends Si₂O₇ groups"}, {"frequency_cm-1": 426, "symmetry": "A″", "area_percent_of_strongest": 6, "kinetic_energy_and_motion": "O 82%"}, {"frequency_cm-1": 433, "symmetry": "A′", "area_percent_of_strongest": 2, "kinetic_energy_and_motion": "O 91%; bends Si₂O₇ groups"}, {"frequency_cm-1": 442, "symmetry": "A″", "area_percent_of_strongest": "<1", "kinetic_energy_and_motion": "O 90%; bends Si₂O₇ groups"}, {"frequency_cm-1": 442, "symmetry": "A′", "area_percent_of_strongest": 2, "kinetic_energy_and_motion": "O 81%, Si 15%; bends Si₂O₇ groups"}, {"frequency_cm-1": 454, "symmetry": "A′", "area_percent_of_strongest": 2, "kinetic_energy_and_motion": "O 80%"}, {"frequency_cm-1": 456, "symmetry": "A″", "area_percent_of_strongest": "<1", "kinetic_energy_and_motion": "O 80%; bends Si₂O₇ groups"}, {"frequency_cm-1": 460, "symmetry": "A″", "area_percent_of_strongest": "<1", "kinetic_energy_and_motion": "O 71%, Si 26%; bends Si₂O₇ groups"}, {"frequency_cm-1": 465, "symmetry": "A′", "area_percent_of_strongest": "<1", "kinetic_energy_and_motion": "O 76%, Si 20%; bends Si₂O₇ groups"}, {"frequency_cm-1": 469, "symmetry": "A′", "area_percent_of_strongest": "<1", "kinetic_energy_and_motion": "O 66%, Si 31%; bends Si₂O₇ groups"}, {"frequency_cm-1": 469, "symmetry": "A″", "area_percent_of_strongest": "<1", "kinetic_energy_and_motion": "O 70%, Si 28%; bends Si₂O₇ groups"}, {"frequency_cm-1": 482, "symmetry": "A″", "area_percent_of_strongest": "<1", "kinetic_energy_and_motion": "O 75%, Si 22%; bends Si₂O₇ groups"}, {"frequency_cm-1": 484, "symmetry": "A′", "area_percent_of_strongest": "<1", "kinetic_energy_and_motion": "O 73%, Si 25%; bends Si₂O₇ groups"}, {"frequency_cm-1": 488, "symmetry": "A″", "area_percent_of_strongest": "<1", "kinetic_energy_and_motion": "O 68%, Si 26%; bends Si₂O₇ groups"}, {"frequency_cm-1": 491, "symmetry": "A′", "area_percent_of_strongest": 1, "kinetic_energy_and_motion": "O 74%, Si 20%; bends Si₂O₇ groups"}, {"frequency_cm-1": 504, "symmetry": "A′", "area_percent_of_strongest": 1, "kinetic_energy_and_motion": "O 68%, Si 28%; bends Si₂O₇ groups"}, {"frequency_cm-1": 504, "symmetry": "A″", "area_percent_of_strongest": "<1", "kinetic_energy_and_motion": "O 67%, Si 28%; bends Si₂O₇ groups"}, {"frequency_cm-1": 516, "symmetry": "A″", "area_percent_of_strongest": 1, "kinetic_energy_and_motion": "O 70%, Si 28%; bends Si₂O₇ groups"}, {"frequency_cm-1": 518, "symmetry": "A′", "area_percent_of_strongest": "<1", "kinetic_energy_and_motion": "O 72%, Si 25%; bends Si₂O₇ groups"}, {"frequency_cm-1": 522, "symmetry": "A′", "area_percent_of_strongest": "<1", "kinetic_energy_and_motion": "O 75%, Si 23%; bends Si₂O₇ groups"}, {"frequency_cm-1": 523, "symmetry": "A″", "area_percent_of_strongest": "<1", "kinetic_energy_and_motion": "O 78%, Si 19%; bends Si₂O₇ groups"}, {"frequency_cm-1": 536, "symmetry": "A′", "area_percent_of_strongest": 3, "kinetic_energy_and_motion": "O 79%, Si 18%; bends Si₂O₇ groups"}, {"frequency_cm-1": 547, "symmetry": "A″", "area_percent_of_strongest": "<1", "kinetic_energy_and_motion": "O 80%; bends Si₂O₇ groups"}, {"frequency_cm-1": 547, "symmetry": "A′", "area_percent_of_strongest": "<1", "kinetic_energy_and_motion": "O 69%, Si 26%; bends Si₂O₇ groups"}, {"frequency_cm-1": 559, "symmetry": "A″", "area_percent_of_strongest": "<1", "kinetic_energy_and_motion": "O 79%; bends Si₂O₇ groups"}, {"frequency_cm-1": 565, "symmetry": "A′", "area_percent_of_strongest": "<1", "kinetic_energy_and_motion": "O 68%, Si 28%; bends Si₂O₇ groups"}, {"frequency_cm-1": 573, "symmetry": "A″", "area_percent_of_strongest": 2, "kinetic_energy_and_motion": "O 72%, Si 23%; bends Si₂O₇ groups"}, {"frequency_cm-1": 628, "symmetry": "A′", "area_percent_of_strongest": 4, "kinetic_energy_and_motion": "O 58%, Si 34%"}, {"frequency_cm-1": 632, "symmetry": "A″", "area_percent_of_strongest": 1, "kinetic_energy_and_motion": "O 58%, Si 35%"}, {"frequency_cm-1": 656, "symmetry": "A″", "area_percent_of_strongest": 1, "kinetic_energy_and_motion": "O 69%, Si 24%; stretches Nb–O"}, {"frequency_cm-1": 658, "symmetry": "A′", "area_percent_of_strongest": 6, "kinetic_energy_and_motion": "O 69%, Si 21%; stretches Nb–O"}, {"frequency_cm-1": 658, "symmetry": "A″", "area_percent_of_strongest": "<1", "kinetic_energy_and_motion": "O 58%, Si 37%; stretches Si–O symmetrically"}, {"frequency_cm-1": 659, "symmetry": "A′", "area_percent_of_strongest": 6, "kinetic_energy_and_motion": "O 74%, Si 18%; stretches Nb–O"}, {"frequency_cm-1": 665, "symmetry": "A′", "area_percent_of_strongest": 13, "kinetic_energy_and_motion": "O 52%, Si 44%; stretches Si–O symmetrically"}, {"frequency_cm-1": 687, "symmetry": "A″", "area_percent_of_strongest": 3, "kinetic_energy_and_motion": "O 73%, Si 17%; stretches Nb–O"}, {"frequency_cm-1": 753, "symmetry": "A″", "area_percent_of_strongest": 14, "kinetic_energy_and_motion": "O 92%; stretches Nb–O"}, {"frequency_cm-1": 761, "symmetry": "A′", "area_percent_of_strongest": 100, "kinetic_energy_and_motion": "O 91%; stretches Nb–O"}, {"frequency_cm-1": 842, "symmetry": "A′", "area_percent_of_strongest": 1, "kinetic_energy_and_motion": "O 86%; stretches Si–O"}, {"frequency_cm-1": 843, "symmetry": "A″", "area_percent_of_strongest": 5, "kinetic_energy_and_motion": "O 87%; stretches Si–O"}, {"frequency_cm-1": 852, "symmetry": "A′", "area_percent_of_strongest": "<1", "kinetic_energy_and_motion": "O 89%; stretches Si–O"}, {"frequency_cm-1": 853, "symmetry": "A″", "area_percent_of_strongest": "<1", "kinetic_energy_and_motion": "O 89%; stretches Si–O"}, {"frequency_cm-1": 909, "symmetry": "A″", "area_percent_of_strongest": 3, "kinetic_energy_and_motion": "O 71%, Si 28%; stretches Si–O"}, {"frequency_cm-1": 911, "symmetry": "A′", "area_percent_of_strongest": 5, "kinetic_energy_and_motion": "O 69%, Si 30%; stretches Si–O"}, {"frequency_cm-1": 916, "symmetry": "A′", "area_percent_of_strongest": 19, "kinetic_energy_and_motion": "O 74%, Si 26%; stretches Si–O"}, {"frequency_cm-1": 920, "symmetry": "A″", "area_percent_of_strongest": "<1", "kinetic_energy_and_motion": "O 80%, Si 19%; stretches Si–O symmetrically"}, {"frequency_cm-1": 920, "symmetry": "A′", "area_percent_of_strongest": 11, "kinetic_energy_and_motion": "O 70%, Si 30%; stretches Si–O"}, {"frequency_cm-1": 935, "symmetry": "A″", "area_percent_of_strongest": 3, "kinetic_energy_and_motion": "O 62%, Si 37%; stretches Si–O antisymmetrically"}, {"frequency_cm-1": 955, "symmetry": "A′", "area_percent_of_strongest": 1, "kinetic_energy_and_motion": "O 62%, Si 38%; stretches Si–O antisymmetrically"}, {"frequency_cm-1": 956, "symmetry": "A″", "area_percent_of_strongest": 2, "kinetic_energy_and_motion": "O 61%, Si 39%; stretches Si–O antisymmetrically"}, {"frequency_cm-1": 960, "symmetry": "A′", "area_percent_of_strongest": 2, "kinetic_energy_and_motion": "O 58%, Si 41%; stretches Si–O antisymmetrically"}, {"frequency_cm-1": 961, "symmetry": "A″", "area_percent_of_strongest": "<1", "kinetic_energy_and_motion": "O 60%, Si 40%; stretches Si–O antisymmetrically"}, {"frequency_cm-1": 970, "symmetry": "A′", "area_percent_of_strongest": "<1", "kinetic_energy_and_motion": "O 60%, Si 40%; stretches Si–O antisymmetrically"}, {"frequency_cm-1": 974, "symmetry": "A″", "area_percent_of_strongest": "<1", "kinetic_energy_and_motion": "O 58%, Si 42%; stretches Si–O antisymmetrically"}, {"frequency_cm-1": 981, "symmetry": "A′", "area_percent_of_strongest": "<1", "kinetic_energy_and_motion": "O 58%, Si 42%; stretches Si–O antisymmetrically"}, {"frequency_cm-1": 994, "symmetry": "A″", "area_percent_of_strongest": "<1", "kinetic_energy_and_motion": "O 55%, Si 45%; stretches Si–O antisymmetrically"}, {"frequency_cm-1": 998, "symmetry": "A′", "area_percent_of_strongest": 2, "kinetic_energy_and_motion": "O 56%, Si 44%; stretches Si–O antisymmetrically"}, {"frequency_cm-1": 1002, "symmetry": "A′", "area_percent_of_strongest": 1, "kinetic_energy_and_motion": "O 57%, Si 43%; stretches Si–O antisymmetrically"}, {"frequency_cm-1": 1019, "symmetry": "A″", "area_percent_of_strongest": "<1", "kinetic_energy_and_motion": "O 58%, Si 42%; stretches Si–O antisymmetrically"}, {"frequency_cm-1": 1022, "symmetry": "A′", "area_percent_of_strongest": "<1", "kinetic_energy_and_motion": "O 81%, Si 19%; stretches Si–O antisymmetrically"}, {"frequency_cm-1": 1024, "symmetry": "A″", "area_percent_of_strongest": "<1", "kinetic_energy_and_motion": "O 81%, Si 19%; stretches Si–O antisymmetrically"}, {"frequency_cm-1": 1028, "symmetry": "A′", "area_percent_of_strongest": 2, "kinetic_energy_and_motion": "O 61%, Si 39%; stretches Si–O antisymmetrically"}, {"frequency_cm-1": 1033, "symmetry": "A″", "area_percent_of_strongest": "<1", "kinetic_energy_and_motion": "O 59%, Si 40%; stretches Si–O antisymmetrically"}, {"frequency_cm-1": 1046, "symmetry": "A″", "area_percent_of_strongest": "<1", "kinetic_energy_and_motion": "O 87%; stretches Si–O antisymmetrically"}, {"frequency_cm-1": 1047, "symmetry": "A′", "area_percent_of_strongest": "<1", "kinetic_energy_and_motion": "O 88%; stretches Si–O antisymmetrically"}, {"frequency_cm-1": 1063, "symmetry": "A″", "area_percent_of_strongest": "<1", "kinetic_energy_and_motion": "O 57%, Si 42%; stretches Si–O antisymmetrically"}], "optical_modes_by_where_symmetry_allows_them": {"Raman and infrared": "88A′ + 89A″"}, "mean_electronic_permittivity": 2.99}, "ground_state": {"method": "r²SCAN", "program": "dft", "energy_above_hull_meV_per_atom": 0, "magnetic_order": "none"}, "notes_on_the_results": {"notes": ["In the vibration at 761 cm⁻¹, with the largest move of an atom taken as 0.1 Å, the first-order changes of length include −0.01 to +0.03 Å for Si–O (1.60 to 1.66 Å long, and changing most at 1.63), −0.02 to +0.11 Å for Nb–O (1.87 to 2.13 Å long, and changing most at 1.87) and −0.08 to +0.01 Å for Ca–O (2.25 to 2.67 Å long, and changing most at 2.31).", "For the three strongest lines, the sites with at least 15% of the kinetic energy are: O12 (50%), O11 (19%) and O2 (15%) in the A′ line at 761 cm⁻¹; none in the A′ line at 916 cm⁻¹; Ca4 (22%) and O10 (16%) in the A″ line at 69 cm⁻¹. An element's sites are numbered in the structure's order.", "Polar modes are given at their transverse frequencies, with only the Raman area that is scattered within about 15 cm⁻¹ of those. Their longitudinal and oblique waves scatter at other frequencies, up to 1075 cm⁻¹, and are left out of the lines, the total and the shares."]}, "run_times": {"this_property": ["r²SCAN DFPT Γ-point phonons, permittivity and Born charges with their ground state (60 atoms, 20 k-points, further k-points of its own for the field's response): 9.6 min on 16 vCPUs (AMD EPYC).", "r²SCAN DFPT Raman tensors and χ⁽²⁾ with their ground state (60 atoms, 4 k-points, 8-point k-mesh for the density and further k-points of its own for the field's response): 9.8 min on 16 vCPUs (Intel Xeon).", "Together these used 5.2 vCPU-hours."]}}